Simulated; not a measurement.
{"formula": "VFe3Pt4", "space_group": "Pmma", "property": "orbital make-up of the electronic states", "method": {"name": "r²SCAN, with Löwdin's projections of the states", "program": "our DFT code", "known_error": "In our tests on 61 crystals, our DFT code and VASP agreed within 0.05 eV on a centre and 1 point on a share nine times in ten, but another choice of orbitals often changes a share by 10 to 60% of itself, and typically moves a centre by 0.1 eV, or by 0.3 for an early metal's d and 0.7 for a metal's p."}, "notes": ["Our DFT code projects the states on free atoms' orbitals, made orthogonal by Löwdin's method, and our own script averages over energy, so counts and shares are approximate.", "A shell's centre is the mean energy of the middle 80% of its filled states, over all its element's atoms, and its marks are the means around their 10% and 90% points. Its count includes its share of the bonds, so a formally empty shell has one too.", "Energies are from the Fermi level, and states are counted down to −12 eV, or −17 for V 3d. A shell may have gaps between its marks, so its centre is a mean and needn't be a level. Weight in a distant band can pull a mark far out, and the centre too.", "Densities of states are of both spins, and are converged to about 5%, except beside narrow peaks and in dips. Those at the Fermi level are averaged over about 0.1 eV, so beside a steep edge they take in its tail.", "The rest of the states lies in shells that aren't named, such as most elements' outer s, or in no orbital, as between the atoms. Most metals' empty p shells aren't projected on, so their neighbours' counts and shares take in part of that weight.", "These states are calculated without spin–orbit coupling, which would split Pt 5d.", "The remaining notes are on the crystal's structure and ground state.", "r²SCAN puts the magnetic metals Cr, Fe and Co too low in energy beside many of their compounds, so one that has been made can seem unstable, most of all where that element is among its competing phases.", "r²SCAN can give a metal moments that are too large, or that the real one lacks, and can choose the wrong order."], "structure": {"cell": {"a": 8.831, "b": 5.44, "c": 4.664}, "sites": [["V", "2a", 0, 0, 0], ["Fe", "2b", 0, 0.5, 0], ["Fe", "2e", 0.25, 0, 0.3434], ["Fe", "2f", 0.25, 0.5, 0.3445], ["Pt", "4h", 0, 0.2503, 0.5], ["Pt", "4k", 0.25, 0.251, 0.8546]], "relaxed_in": "r²SCAN", "starting_structure": "a calculated one from the Alexandria database"}, "values": {"filled_shells": {"V 3d": {"electrons_per_atom": 3.8, "centre_eV": -2.19, "lower_mark_eV": -5.5, "upper_mark_eV": -0.4}, "Fe 3d": {"electrons_per_atom": 6.5, "centre_eV": -3.34, "lower_mark_eV": -5.6, "upper_mark_eV": -0.8}, "Pt 5d": {"electrons_per_atom": 9.0, "centre_eV": -3.92, "lower_mark_eV": -6.1, "upper_mark_eV": -1.5}}, "states_at_the_fermi_level_per_eV_per_atom": 0.59, "mean_states_per_eV_per_atom_in_ranges_from_the_fermi_level": {"−1.5 to 0 eV": 0.85, "−0.3 to 0 eV": 0.68, "0 to 0.3 eV": 0.54, "0 to 1.5 eV": 0.89}, "shares_at_the_fermi_level_percent": {"Fe 3d": 40, "V 3d": 21, "Pt 5d": 19, "the rest": 20}, "states_at_the_fermi_level_per_eV_per_atom_of_its_element": {"V 3d": 1.0, "Fe 3d": 0.63, "Pt 5d": 0.23}}, "ground_state": {"method": "r²SCAN", "program": "our DFT code", "energy_above_hull_meV_per_atom": 27, "magnetic_order": "ferrimagnetic"}, "notes_on_the_results": {"notes": ["Within 1.5 eV of the Fermi level the density of states, per eV and atom and averaged over about 0.1 eV, is highest (1.38) at +1.45 eV. Within 1.5 eV of the Fermi level it is lowest (0.49) at +0.45 eV."]}, "run_times": {"this_property": ["Our DFT code, r²SCAN single point with density of states (16 atoms, 224 k-points, 1,344-point k-mesh for the density of states, spin-polarised): 86 s on 16 vCPUs (AMD EPYC)."]}}